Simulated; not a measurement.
{"formula": "Fe3(PO4)2·8H2O", "space_group": "C2/m", "property": "surface energy and band edges", "of": {"face": "(2 2 -1)", "termination": "2 H (out of FePOH2), with H at 0.30 Å, O2H (out of O3H2) at 0.46 Å, O (out of OH) at 0.81 Å, H (out of OH) at 1.10 Å, OH (out of O3H2) at 1.38 Å, FePO (out of FePOH2) at 1.78 Å and OH2 at 2.03 Å beneath it as cut"}, "method": {"name": "r²SCAN+U+rVV10 (U = 2.5 eV on Fe) on a slab", "program": "dft", "known_error": "Magnets with a gap are untested, and on ten faces of other crystals ionisation energies were on average 0.8 eV too low in r²SCAN and 0.4 eV off in HSE06, and up to 1.7 and 1.1 too low. No slab in those tests had a U."}, "notes": ["The slab was started in the crystal's magnetic order, and no other was tried at the face.", "The band edges are the crystal's own, and leave out the face's states in the gap.", "Layers, chains or molecules can stay where the learned potential left them, with forces under the limit, so the outer atoms' moves are unsure.", "The moments are sizes, for each element's outermost atoms, however deep those lie. Each is within a sphere whose radius is about 0.4 of its atom's shortest bond, so a change in that bond at the face changes the value by that alone.", "The cut isn't flat, but goes round some atoms.", "The cut breaks 4.4 Fe–O (2.09 Å) bonds per nm², besides 8.9 H···O (1.74 to 1.86 Å) hydrogen bonds, for the two new faces together.", "The slab is bare and stoichiometric. A learned potential (PET-OMat) chose its cut and starting positions, from which r²SCAN+U+rVV10 relaxed it, with its middle held. A reconstruction may have been missed.", "The remaining notes are on the crystal's structure and ground state.", "In our tests on oxides, the gap in r²SCAN with a U missed measured ones by 0.5 eV on average, and was about as often too wide as too narrow.", "r²SCAN+U+rVV10 can choose the wrong magnetic order, or give one to a crystal that really has none."], "caution": "Some of these results are doubtful; see the notes after them.", "values": {"surface_energy_J_per_m2": 0.56, "ionisation_energy_eV": 4.63, "electron_affinity_eV": 1.36, "gap_at_face_eV": 3.05, "empty_surface_states_below_conduction_bottom_eV": 0.21, "tensile_surface_stress_averaged_over_directions_N_per_m": 0.5, "outer_atoms_move_out_from_slab_middle_A": {"H": {"least": -0.42, "greatest": 0.62}}, "moment_within_spheres_of_topmost_atoms_μB": {"Fe": 3.4}, "their_moment_within_spheres_in_the_crystal_μB": {"Fe": 3.49}}, "structure": {"cell": {"a": 10.027, "b": 13.078, "c": 4.693, "beta": 104.25}, "sites": [["Fe", "2a", 0, 0, 0], ["Fe", "4g", 0, 0.3862, 0], ["H", "8j", 0.0399, 0.2137, 0.2894], ["H", "8j", 0.1295, 0.0845, 0.6343], ["H", "8j", 0.1317, 0.2971, 0.49], ["H", "8j", 0.1905, 0.1318, 0.9463], ["P", "4i", 0.3135, 0, 0.3753], ["O", "4i", 0.1563, 0, 0.3676], ["O", "4i", 0.3919, 0, 0.6985], ["O", "8j", 0.103, 0.1196, 0.7984], ["O", "8j", 0.1045, 0.2695, 0.29], ["O", "8j", 0.157, 0.4014, 0.7803]], "relaxed_in": "r²SCAN+U+rVV10 (U = 2.5 eV on Fe)", "starting_structure": "a measured one from the Crystallography Open Database", "slab": {"atoms": 222, "thickness_A": 19.8, "surface_cell": {"a": 8.24, "b": 11.52, "gamma": 107.9}}}, "ground_state": {"method": "r²SCAN+U+rVV10", "program": "dft", "energy_above_hull_meV_per_atom": 0, "magnetic_order": "ferrimagnetic", "kind_of_order_is_decided_in_this_method": false}, "notes_on_the_results": {"notes": ["Relaxing moves H atoms by up to 1.9 Å, so the values are of a face that has rearranged, and may no longer end as it was cut.", "A calculation of the band edges in HSE06 failed.", "In the slab's middle, the orbitals that have a U started from the crystal's own filling. Near its faces they went on from a thinner slab's, which had started from that too. The free atoms were slightly shaken. Some or all of the outer Fe ions ended in another filling than the crystal's. The outer ions' other fillings weren't searched, and one may lie lower.", "The remaining notes are on the crystal's structure and ground state.", "The magnetic order is undecided, since the lowest states are too close to rank with confidence.", "In rougher runs, whose k-points may differ, another magnetic order lies only 1.8 meV per Fe above the one that is given, and has a gap in r²SCAN+U+rVV10 that is about 0.4 eV narrower."]}, "run_times": {"this_property": ["The learned potential PET-OMat, first guess at the structure, which DFT may not use (37 atoms): 21 s on 4 vCPUs (AMD EPYC).", "The learned potential PET-OMat, screening and relaxations of candidate slabs, 6 runs: from 6 s (at most 96 atoms) to 16 min (at most 200 atoms, 13 faces) on 16 vCPUs, summing to 29 min.", "r²SCAN+U+rVV10 relaxation in a fixed cell, 9 runs (spin-polarised): from 35 s (37 atoms, 63 k-points, 6 steps) to 8.3 min (148 atoms, 4 k-points, cell with vacuum, 10 steps) on 16 vCPUs, summing to 29 min.", "r²SCAN+U+rVV10 single point, 12 runs (spin-polarised): from 17 s (74 atoms, 6 k-points, cell with vacuum) to 4.0 min (222 atoms, 6 k-points, cell with vacuum) on 16 vCPUs, summing to 17 min.", "r²SCAN+U+rVV10 single point with band energies, 5 runs (spin-polarised): from 18 s (37 atoms, 36 k-points, bands at 1 k-point) to 9.5 min (185 atoms, 9 k-points, bands at 20 k-points, cell with vacuum) on 16 vCPUs, summing to 20 min.", "HSE06 single point with band energies (37 atoms, 24 k-points, bands at 2 k-points, spin-polarised): 2.5 min on 16 vCPUs (Intel Xeon).", "HSE06 single point (74 atoms, 6 k-points, spin-polarised, cell with vacuum): 90 min on 16 vCPUs (Intel Xeon).", "HSE06 single point (111 atoms, 4 k-points, spin-polarised, cell with vacuum): 3.5 h on 32 vCPUs (Intel Xeon).", "HSE06 single point, with its SCF unconverged (148 atoms, 4 k-points, spin-polarised, cell with vacuum): 38 min on 32 vCPUs (Intel Xeon).", "HSE06 single point, unfinished (148 atoms, 4 k-points, spin-polarised, cell with vacuum): 5.6 h on 32 vCPUs (Intel Xeon).", "Together these used 363 vCPU-hours.", "These runs were for 3 cuts of its faces together."]}}